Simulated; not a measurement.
{"formula": "K2AuPuO6", "space_group": "I4/mmm", "property": "Mössbauer parameters", "of": {"nucleus": "197Au"}, "method": {"name": "r²SCAN", "program": "dft", "known_error": "Those of linear gold(I) were 11 to 38% too small, and those of square-planar gold(III) up to 1.9 mm/s off, most of all where the measured one is near zero. These runs use the DFT code's usual PAW data, as the ground state did."}, "notes": ["The hyperfine field rests on the calculated magnetic order, leaves out its orbital and dipolar parts, which can be as large, and isn't given as a value. It has hardly been tested at this nucleus, and may be several times off.", "Spin–orbit coupling is left out, which can move the gradients at and beside Au and Pu. In our tests it moved some heavy elements' by next to nothing, and Bi's in Bi₂Se₃ by over half.", "The gradients are those of the magnetic state, whose order, uneven filling of the orbitals or slight distortion can give a site a gradient or an asymmetry that the structure's symmetry forbids.", "The remaining notes are on the crystal's structure and ground state.", "With spin–orbit coupling a gap in r²SCAN+U is usually too narrow, so it needn't be nearer the real one than the gap without.", "r²SCAN+U can choose the wrong magnetic order, or give one to a crystal that really has none."], "caution": "The crystal's structure or ground state is in some doubt; see the notes after the results.", "structure": {"cell": {"a": 5.729, "c": 9.432}, "sites": [["K", "4d", 0, 0.5, 0.25], ["Au", "2a", 0, 0, 0], ["Pu", "2b", 0, 0, 0.5], ["O", "4e", 0, 0, 0.3061], ["O", "8h", 0.2429, 0.2429, 0]], "relaxed_in": "r²SCAN+U (U = 1 eV on Pu)", "starting_structure": "a calculated one from the Alexandria database"}, "values": {"sites": {"Au": {"isomer_shift_mm_per_s": null, "quadrupole_splitting_mm_per_s": 0.28, "Vzz_1e21_V_per_m2": 2.63, "asymmetry": 0.03, "Vzz_axis": "along c", "contact_hyperfine_field_T": null}}}, "ground_state": {"method": "r²SCAN+U", "program": "dft", "energy_above_hull_meV_per_atom": 61, "magnetic_order": "antiferromagnetic"}, "notes_on_the_results": {"notes": ["The parameters are for atoms at rest. Velocities are for the γ ray of 77.3 keV. They are calculated without the U, on the structure and in the magnetic order that r²SCAN+U gave. The splitting has the sign of eQVzz, for the ground level's tabulated quadrupole moment Q of +547 mb (Stone, IAEA, INDC(NDS)-0833, 2021).", "At Au the isomer shift comes out as +1.15 mm/s.", "At Au the calculation gives a contact hyperfine field of zero.", "By Löwdin's projections in the DFT code, Au's d orbitals hold 8.93 electrons, and dxy + dx²−y² − (dxz + dyz)/2 − dz² is −0.72, with z along the axis of Vzz. These counts move charge from anions to cations, so they compare only between sites with like neighbours, and to about 0.03 electron. A positive imbalance makes Vzz more positive, but uneven p orbitals, which aren't counted, often outweigh it.", "The isomer shift is against a source in Pt, from the density at the nucleus by a straight line that is fitted to the measured shifts of 12 sites. It misses those by nearly a fifth of their range, so the shift isn't given as a value.", "The remaining notes are on the crystal's structure and ground state.", "The ground state's moments on plutonium are the spins alone, without the orbital moments that spin–orbit coupling brings. The real moments on plutonium, and their order, may be quite different, or they may vanish.", "The electrons with a U may settle in several states, and this is the lowest that a search found in this cell."]}, "run_times": {"this_property": ["r²SCAN single point with electric field gradients (20 atoms, 128 k-points, spin-polarised): 3.5 min on 4 vCPUs (Intel Xeon).", "r²SCAN single point (20 atoms, 32 k-points, spin-polarised): 1.8 min on 4 vCPUs (Intel Xeon).", "r²SCAN single point, 2 runs (20 atoms, 128 k-points, spin-polarised): 69 to 86 s each on 16 vCPUs (Intel Xeon).", "Together these used 63 vCPU-minutes."]}}